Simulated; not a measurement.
{"formula": "SrPb2Br6", "space_group": "C2/m", "property": "relaxed structure and formation energy", "method": {"name": "r²SCAN+rVV10", "program": "dft"}, "notes": ["A learned potential took the relaxation's first steps, and DFT finished it. No distortion of lower symmetry was looked for, except any that an order of spins or orbitals brings, so the crystal may be unstable against one.", "The values with spin–orbit coupling rest on a further run, with no atom moved. All the others leave it out. In our tests on four compounds of Pb, formation energies lay 0.12 eV per atom below measured enthalpies on average without the coupling, and 0.03 below with it.", "The hull is built from a list of measured and predicted phases of these elements, in the same method. Most of those were relaxed by a learned potential and then loosely by DFT, which in a few left the potential's cell as it was.", "Without spin–orbit coupling, which lowers free atoms of Tl, Pb, Bi and Po, the cohesive energy is too high.", "A label such as Br1 counts that element's sites, in the structure's order.", "The formation energy is relative to fcc Sr (ferromagnetic in r²SCAN+rVV10, unlike the real metal; the moments lower that metal by about 8 meV per Sr atom), fcc Pb and solid Br₂.", "Without spin–orbit coupling, the gap in r²SCAN+rVV10 of a halide of Tl or Pb is typically about 10% too narrow.", "With spin–orbit coupling a gap in r²SCAN+rVV10 is usually too narrow, so it needn't be nearer the real one than the gap without."], "caution": "Some of these results are doubtful; see the notes after them.", "values": {"formation_energy_eV_per_atom": -1.482, "energy_above_hull_meV_per_atom": 30, "cohesive_energy_eV_per_atom": 3.37, "band_gap_eV": 3.45, "gap_is_direct": false, "least_direct_gap_eV": 3.55, "density_g_per_cm3": 5.22, "volume_Å3_per_atom": 34.67, "magnetic_order": "none", "formation_energy_with_spin_orbit_eV_per_atom": -1.416, "band_gap_with_spin_orbit_eV": 2.84, "least_direct_gap_with_spin_orbit_eV": 2.96, "dimensions_of_bonding": 3, "is_polar": false, "nearest_neighbours_Å": {"Pb–Br": 2.94, "Sr–Br": 3.05}, "neighbours": {"Sr": "6 Br (4 at 3.05 and 2 at 3.07 Å) [SrBr₆ octahedron, angles 81 to 99°]", "Pb": "7 Br at 2.94 to 3.36 Å", "Br1": "2 Pb at 3.04 Å and 1 Sr at 3.07 Å", "Br2": "3 Pb (1 at 2.94 and 2 at 3.08 Å)", "Br3": "2 Sr at 3.05 Å and 2 Pb at 3.25 and 3.36 Å"}, "lowest_mixture_of_other_formulas": [{"formula": "PbBr2", "space_group": "Pnma", "share_of_atoms": 0.667, "formation_energy_eV_per_atom": -1.055, "structure_is_from": "the Materials Project"}, {"formula": "SrBr2", "space_group": "P4/n", "share_of_atoms": 0.333, "formation_energy_eV_per_atom": -2.424, "structure_is_from": "the Materials Project"}], "energy_above_that_mixture_meV_per_atom": 30}, "structure": {"cell": {"a": 17.854, "b": 4.531, "c": 7.722, "beta": 87.38}, "sites": [["Sr", "2a", 0, 0, 0], ["Pb", "4i", 0.3517, 0, 0.5938], ["Br", "4i", 0.1577, 0, 0.143], ["Br", "4i", 0.1878, 0, 0.656], ["Br", "4i", 0.52, 0, 0.7382]], "relaxed_in": "r²SCAN+rVV10", "before_relaxation": {"source": "a calculated one from the Alexandria database", "space_group": "C2/m", "cell": {"a": 18.841, "b": 4.541, "c": 8.538, "beta": 98.03}, "sites": [["Sr", "2a", 0, 0, 0], ["Pb", "4i", 0.3328, 0, 0.6654], ["Br", "4i", 0.1646, 0, 0.0903], ["Br", "4i", 0.1682, 0, 0.5799], ["Br", "4i", 0.4961, 0, 0.7558]]}}, "notes_on_the_results": {"notes": ["The crystal's relaxation moved far from the starting structure.", "Through its 6 Br, Sr shares edges with 2 Sr and 4 Pb, and corners with 4 Pb. Through its 7 Br, Pb shares edges with 2 Sr and 5 Pb, and corners with 2 Sr.", "The crystal's strongest bonds, judged by their lengths, formed layers before its relaxation, and now form a three-dimensional network. A bond that joins them, Pb–Br, has shortened from 5.15 to 3.36 Å.", "No moments survive from a start with parallel spins.", "The band gap is indirect, from a point near k = (1, 0.18, 0.5) to the zone-boundary point k = (0, 0, 0.5). The least direct gap lies at the zone-boundary point k = (0, 0, 0.5). Here k is in the reciprocal axes of the conventional cell."], "on_the_method": {"known_error": "On compounds with a large volume per atom in our tests, it missed measured formation enthalpies by 0.06 eV per atom and volumes by 1.7% on average. Its competing phases and elements may have used any of our builds. Put on one zero, their energies agreed within 0.13 meV per atom in nine of ten, but about one magnetic run in fifty ended in another state."}}, "run_times": {"relaxation_and_ground_state": ["The learned potential PET-MAD, first guess at the structure, which DFT may not use (9 atoms): 13 s on 4 vCPUs (Intel Xeon).", "r²SCAN+rVV10 single point, 2 runs (9 atoms): 5 s (25 k-points) and 15 s (30 k-points, spin-polarised) on 4 vCPUs (Intel Xeon).", "r²SCAN+rVV10 relaxation, 3 runs (9 atoms): from 5 s (36 k-points, 2 steps) to 17 s (30 k-points, 13 steps) on 16 vCPUs (Intel Xeon), summing to 33 s.", "r²SCAN+rVV10 single point with band energies (9 atoms, 36 k-points, bands at 79 k-points): 10 s on 16 vCPUs (Intel Xeon).", "r²SCAN+rVV10 single point with band energies (9 atoms, 36 k-points, bands at 41 k-points): 11 s on 4 vCPUs (Intel Xeon).", "r²SCAN+rVV10+SOC single point with band energies, 2 runs (9 atoms, 25 k-points): 10 s (bands at 13 k-points) and 12 s (with a search for the band edges over many further k-points) on 16 vCPUs (Intel Xeon).", "Together these used 20 vCPU-minutes."]}}